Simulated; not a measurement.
{"formula": "In2GaF5", "space_group": "C2/c", "property": "effective masses", "method": {"name": "r²SCAN+rVV10 without spin–orbit coupling or phonons, as the bare bands' conductivity masses, averaged over each edge's carriers at 300 K", "program": "The DFT code and BoltzTraP2 26.3.1", "known_error": "In our tests against HSE06 with spin–orbit coupling, r²SCAN's mean masses were 8% off for the electrons of 12 semiconductors and 13% off for the holes of nine, which were mostly too light."}, "notes": ["The layers lie in the bc plane.", "A carrier's mass is the harmonic mean over directions.", "The distance to the next band is the least at one k-point, among the states within 0.1 eV of the edge.", "Coordinates of k are in the reciprocal axes of the conventional cell.", "The remaining notes are on the crystal's structure and ground state.", "The gap of a halide in r²SCAN+rVV10 is typically 25 to 35% too narrow, by our tests."], "caution": "The crystal's structure or ground state is in some doubt; see the notes after the results.", "values": {"electron_mass_mₑ": 0.57, "electron_masses_by_direction_mₑ": {"along b": 0.46, "at 3° from c": 0.6, "at 3° from the normal to the bc plane": 0.69}, "electron_mass_within_layers_mₑ": 0.52, "electron_density_of_states_mass_mₑ": 0.88, "effective_density_of_conduction_states_at_300_K_per_cm3": 2.1e+19, "conduction_bottom_at": "near k = (1, 0.33, 0)", "distance_to_the_next_conduction_band_eV": 0.4, "hole_mass_mₑ": 1.5, "hole_masses_by_direction_mₑ": {"at 2° from c": 0.64, "along b": 3.6, "at 2° from the normal to the bc plane": 4.4}, "hole_mass_within_layers_mₑ": 1.1, "hole_density_of_states_mass_mₑ": 3.3, "effective_density_of_valence_states_at_300_K_per_cm3": 1.5e+20, "valence_top_at": "near k = (1.1, 0, −0.31)", "distance_to_the_next_valence_band_eV": 0.19}, "structure": {"cell": {"a": 17.785, "b": 4.967, "c": 7.229, "beta": 123.61}, "sites": [["In", "8f", 0.1591, 0.5361, 0.5122], ["Ga", "4a", 0, 0, 0], ["F", "4e", 0, 0.8447, 0.25], ["F", "8f", 0.062, 0.3107, 0.1622], ["F", "8f", 0.111, 0.1574, 0.6039]], "relaxed_in": "r²SCAN+rVV10", "starting_structure": "a calculated one from the Alexandria database"}, "ground_state": {"method": "r²SCAN+rVV10", "program": "dft", "energy_above_hull_meV_per_atom": 35, "magnetic_order": "none"}, "notes_on_the_results": {"notes": ["The remaining notes are on the crystal's structure and ground state.", "The crystal's relaxation moved far from the starting structure."]}, "run_times": {"this_property": ["r²SCAN+rVV10 single point with band energies, 6 runs (16 atoms, 50 k-points): from 8 s (bands at 20 k-points) to 20 s (bands at 320 k-points) on 16 vCPUs (AMD EPYC), summing to 82 s.", "r²SCAN+rVV10 single point with band energies (16 atoms, 50 k-points, bands at 1 k-point): 9 s on 4 vCPUs (AMD EPYC).", "BoltzTraP2, band interpolation and Boltzmann transport (16 atoms, 4 bands, 596 irreducible k-points): 28 s on 4 vCPUs (AMD EPYC).", "Together these used 24 vCPU-minutes."]}}